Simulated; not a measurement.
{"formula": "CaSnSiO5", "space_group": "C2/c", "property": "lattice thermal conductivity", "of": {"temperature_K": 300}, "method": {"name": "harmonic phonons by finite displacements in r²SCAN", "program": "Our DFT code for the forces and phonopy 4.13 for the interpolation, with our own scripts for the force constants and sums", "known_error": "In our tests of r²SCAN, 11 of 136 crystals with a measured structure had an imaginary mode, and in 7 crystals whose lowest mode was at 20i to 73i cm⁻¹, VASP's lay within 9 cm⁻¹ of it."}, "notes": ["Wavevectors q are in the reciprocal axes of the conventional cell.", "The values leave out spin–orbit coupling.", "The remaining notes are on the crystal's structure and ground state.", "The gap in r²SCAN is typically 20 to 30% too narrow, by our tests."], "structure": {"cell": {"a": 6.696, "b": 8.902, "c": 7.172, "beta": 113.5}, "sites": [["Ca", "4e", 0, 0.3369, 0.25], ["Sn", "4a", 0, 0, 0], ["Si", "4e", 0, 0.6813, 0.25], ["O", "4e", 0, 0.0876, 0.25], ["O", "8f", 0.1093, 0.2131, 0.628], ["O", "8f", 0.1752, 0.4334, 0.9123]], "relaxed_in": "r²SCAN", "starting_structure": "a measured one from the Crystallography Open Database"}, "values": {"conductivity_W_per_m_K": null}, "ground_state": {"method": "r²SCAN", "program": "our DFT code", "energy_above_hull_meV_per_atom": 0, "magnetic_order": "none"}, "notes_on_the_results": {"notes": ["No conductivity was calculated, since the Boltzmann equation needs every phonon to be real.", "There are imaginary modes at 1 of the 7 wavevectors that were calculated. The lowest calculated mode is 24i cm⁻¹ at q = (0, 1/2, 0). It has 80% of its kinetic energy on Ca and 12% on O, and moves the atoms mostly along c. Ca moves furthest. So the crystal would probably distort at 0 K, unless zero-point motion prevents it. Heat can make such a structure stable, which harmonic phonons can't show."]}, "run_times": {"this_property": ["Our DFT code, r²SCAN single point, 32 runs (16 atoms): from 10 s (48 k-points) to 17 s (4×4×4 k-mesh) on 4 vCPUs (AMD EPYC), summing to 7.8 min.", "Our DFT code, r²SCAN single point, 106 runs: from 8 s (32 atoms, 32 k-points) to 19 s (64 atoms, 12 k-points) on 16 vCPUs (AMD EPYC), summing to 23 min.", "Our DFT code, r²SCAN DFPT permittivity and Born charges with their ground state (16 atoms, 48 k-points, further k-points of its own for the field's response): 16 s on 16 vCPUs (AMD EPYC).", "phonopy, phonon spectrum and thermal properties from given force constants (16 atoms): 5 s on 4 vCPUs (AMD EPYC).", "phonopy, phonon density of states from given force constants (16 atoms): 3 s on 4 vCPUs (AMD EPYC).", "Together these used 6.7 vCPU-hours."]}}